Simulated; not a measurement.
{"formula": "KAgMnI4", "space_group": "I-4", "property": "magnetic ordering temperature, exchange couplings and magnons", "method": {"name": "r²SCAN+U+rVV10 (U = 1.7 eV on Mn) fit to collinear orders' energies, with a classical Monte Carlo", "program": "The DFT code and UppASD 6.0.2", "known_error": "On oxides and fluorides with a U it was mostly too low, and came within a quarter of the measured ordering temperature for 7 of 9 in our first test but only 1 of 11 in a second, where it gave 0.1 to 2 times the measured one, and it was far too high for a ferromagnetic iodide."}, "notes": ["These values belong to the calculated collinear order, which may well not be the real one, and another order would have others.", "The couplings are from the energies of collinear orders, with the relaxed crystal held. 12 runs were made, in cells of up to 28 atoms. The k-meshes have 8 to 27 points.", "The model leaves out anisotropy, which can hold a collinear order against a small gain.", "The Curie–Weiss temperature is much rougher than an ordering temperature, and can have the wrong sign where couplings compete.", "A coupling's neighbours are the number of such pairs that an atom of its first site has, on average.", "With the same couplings, quantum spins S would have mean-field and Curie–Weiss temperatures (S + 1)/S times as large as these classical ones.", "With a U the couplings and magnons may still be too strong. Classical spins order too low, which can hide that in the temperature.", "The values leave out spin–orbit coupling.", "The remaining notes are on the crystal's structure and ground state.", "In our tests on five chlorides and bromides, the gap in r²SCAN with a U was up to 1.5 eV too narrow.", "With spin–orbit coupling a gap in r²SCAN+U+rVV10 is usually too narrow, so it needn't be nearer the real one than the gap without.", "r²SCAN+U+rVV10 can choose the wrong magnetic order, or give one to a crystal that really has none."], "caution": "Some of these results are doubtful; see the notes after them.", "values": {"neel_temperature_K": null, "mean_field_temperature_K": null, "curie_weiss_temperature_K": -5.8, "model_keeps_the_order": false, "magnon_bandwidth_meV": null, "mean_spins_with_what_they_induce_μB": {"Mn": 5.0}, "chief_couplings": [{"pair": "Mn–Mn", "distance_Å": 7.1, "neighbours": 8, "spins": "half opposed", "J_meV": -0.11}, {"pair": "Mn–Mn", "distance_Å": 7.83, "neighbours": 4, "spins": "opposed", "J_meV": -0.15}, {"pair": "Mn–Mn", "distance_Å": 8.9, "neighbours": 2, "spins": "parallel", "J_meV": -0.01}]}, "structure": {"cell": {"a": 7.829, "c": 8.902}, "sites": [["K", "2a", 0, 0, 0], ["Ag", "2b", 0, 0, 0.5], ["Mn", "2c", 0, 0.5, 0.25], ["I", "8g", 0.2049, 0.2283, 0.3338]], "relaxed_in": "r²SCAN+U+rVV10 (U = 1.7 eV on Mn)", "starting_structure": "a calculated one from the Alexandria database"}, "ground_state": {"method": "r²SCAN+U+rVV10", "program": "dft", "energy_above_hull_meV_per_atom": 63, "magnetic_order": "antiferromagnetic"}, "notes_on_the_results": {"notes": ["They are fitted to E = −Σ J e·e over pairs of unit vectors, so a positive J favours parallel spins. There are 3 couplings, out to 8.9 Å, which take in those of longer bonds. The fit misses the energies by 0.00 meV per spin, where those energies span 1.1 meV per spin.", "All of one atom's couplings add up to: Mn +0.59 meV. In such a sum each counts as positive where it favours this order. In the model, parallel spins lie 1.0 meV per spin above this order, with the structure held.", "Cooled in UppASD, the model ends in another collinear order, 0.01 meV per spin below this order. That gain is 3.7% of the cooled state's energy. In that state the Mn–Mn pairs at 7.10 Å that are opposed in this order have a mean cosine of 0.00, and the Mn–Mn pairs at 7.10 Å that are parallel in this order have a mean cosine of 0.00.", "In a classical Monte Carlo (UppASD) the cooled state orders at 1.2 K, against 2.4 K in mean field. Since that state isn't the collinear order that was calculated, neither of its temperatures is given as a value.", "The remaining notes are on the crystal's structure and ground state.", "The crystal's relaxation moved far from the starting structure.", "The spins lie 7.1 Å or more apart and hardly couple, so they would be paramagnetic at all but the lowest temperatures."]}, "run_times": {"this_property": ["r²SCAN+U+rVV10 single point, 4 runs (14 atoms, spin-polarised): from 61 s (3×3×3 k-mesh) to 83 s (18 k-points) on 4 vCPUs (Intel Xeon), summing to 4.8 min.", "r²SCAN+U+rVV10 single point, 8 runs (spin-polarised): from 10 s (28 atoms, 9 k-points) to 40 s (28 atoms, 2×2×2 k-mesh) on 16 vCPUs, summing to 3.0 min.", "UppASD, classical Heisenberg Monte Carlo temperature scan with the model's ground state (2 spins and 14 couplings per cell, supercells of some thousands of spins): 27 s on 16 vCPUs (AMD EPYC).", "Together these used 74 vCPU-minutes."]}}